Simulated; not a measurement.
{"formula": "La4SiTeSe2", "space_group": "P2/m", "property": "plasma frequency and Fermi velocity", "method": {"name": "r²SCAN+rVV10", "program": "The DFT code and BoltzTraP2 26.3.1", "known_error": "In our tests on 28 metals, its plasma frequencies missed the measured ones by 13% in the median and were mostly too high, most of all in the magnets Fe and FeSn, at 1.7 and 2.6 times the measured."}, "notes": ["BoltzTraP2 interpolated the bands from 4862 irreducible k-points. The sums over the Fermi surface are at 300 K, without spin–orbit coupling. The plasma frequency is Drude's, unscreened. All electrons are taken to have one mean free path λ, which isn't calculated. Correlations that make electrons heavier are left out."], "values": {"plasma_frequency_eV": 3.44, "rms_fermi_velocity_1e5_m_per_s": 5.75, "resistivity_times_mean_free_path_1e-16_ohm_m2": 24.9, "lowest_plasma_frequency_eV": 3.1, "highest_plasma_frequency_eV": 3.73, "resistivity_times_mean_free_path_along_best_axis_1e-16_ohm_m2": 21.9, "resistivity_times_mean_free_path_along_worst_axis_1e-16_ohm_m2": 29.7}, "structure": {"cell": {"a": 7.571, "b": 4.389, "c": 7.712, "beta": 109.33}, "sites": [["La", "2m", 0.256, 0, 0.7691], ["La", "2n", 0.2462, 0.5, 0.2351], ["Si", "1a", 0, 0, 0], ["Te", "1f", 0, 0.5, 0.5], ["Se", "1e", 0.5, 0.5, 0], ["Se", "1g", 0.5, 0, 0.5]], "relaxed_in": "r²SCAN+rVV10", "starting_structure": "a calculated one from the Alexandria database"}, "ground_state": {"method": "r²SCAN+rVV10", "program": "dft", "energy_above_hull_meV_per_atom": 28, "magnetic_order": "none"}, "notes_on_the_results": {"notes": ["The plasma frequency is 3.73 eV at 2° from a, 3.46 along b and 3.10 at 2° from the normal to the ab plane, with a root mean square of 3.44. On their own k-mesh, these sums have 0.41 states per eV and atom at the Fermi level.", "The resistivity times λ is 21.9 × 10⁻¹⁶ Ω m² along a, 24.3 along b and 29.7 normal to the ab plane, with a harmonic mean of 24.9."]}, "run_times": {"this_property": ["r²SCAN+rVV10 single point with band energies, 11 runs (8 atoms, 200 k-points): from 11 s (bands at 100 k-points) to 51 s (bands at 1,621 k-points) on 16 vCPUs (AMD EPYC), summing to 5.3 min.", "BoltzTraP2, band interpolation and Boltzmann transport, 4 runs (8 atoms, 4 bands): from 3 s (100 irreducible k-points) to 16 s (1,744 irreducible k-points) on 4 vCPUs (AMD EPYC), summing to 27 s.", "BoltzTraP2, band interpolation and Boltzmann transport (8 atoms, 4 bands, 4,862 irreducible k-points): 51 s on 32 vCPUs (AMD EPYC).", "Together these used 1.9 vCPU-hours."]}}